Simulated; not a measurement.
{"formula": "LaP3O9", "space_group": "C222_1", "property": "spin–orbit splittings at the band edges", "method": {"name": "r²SCAN with spin–orbit coupling", "program": "dft", "known_error": "In our tests on 11 semiconductors with no atom heavier than tellurium, r²SCAN's split-off energies were typically 5% under the measured ones (in Carrier and Wei, arXiv:cond-mat/0403409), while its gaps are usually too narrow, and its spin splittings have had only one test against measurement (Sakano et al., arXiv:1205.3005)."}, "notes": ["The bands, and so the gap, were made self-consistent with spin–orbit coupling, with no atom moved.", "Coordinates of k are in the reciprocal axes of the conventional cell.", "The remaining notes are on the crystal's structure and ground state.", "The gap in r²SCAN is typically 20 to 30% too narrow, by our tests."], "caution": "The crystal's structure or ground state is in some doubt; see the notes after the results.", "values": {"r²SCAN_gap_without_the_coupling_eV": 5.55, "r²SCAN_gap_with_the_coupling_eV": 5.52, "valence_top_at": "near k = (0, 0, 0.49)", "conduction_bottom_at": "near k = (0, 0.17, 0)", "valence_spin_splitting_meV": 0, "conduction_spin_splitting_meV": 2, "conduction_spin_splitting_coefficient_α_eV_Å": "under 0.05"}, "structure": {"cell": {"a": 8.678, "b": 11.316, "c": 7.424}, "sites": [["La", "4a", 0.1266, 0, 0], ["P", "4a", 0.7474, 0, 0], ["P", "8c", 0.0076, 0.3262, 0.4511], ["O", "4b", 0, 0.3768, 0.25], ["O", "8c", 0.023, 0.1976, 0.0436], ["O", "8c", 0.1383, 0.3917, 0.9598], ["O", "8c", 0.1501, 0.3726, 0.5356], ["O", "8c", 0.1565, 0.0194, 0.6658]], "relaxed_in": "r²SCAN", "starting_structure": "a measured one from the Crystallography Open Database"}, "ground_state": {"method": "r²SCAN", "program": "dft", "energy_above_hull_meV_per_atom": 0, "magnetic_order": "none"}, "notes_on_the_results": {"notes": ["Without the coupling, neither edge is a threefold level that lies clear of the other bands, so no split-off energy is given.", "Spins at the valence edge: the band's two branches lie within 1 meV of each other. At the zone-boundary point k = (0, 0, 0.5) the level is fourfold, or nearly, so no one Rashba coefficient describes it.", "Spins at the conduction edge: the band's two branches lie 2.5 meV apart. The edge lies 0.093 Å⁻¹ from Γ, where time reversal makes them meet, and under 1 meV lower than the band there. Near Γ they have no splitting that is linear in k, or one with a coefficient under 0.05 eV Å.", "The remaining notes are on the crystal's structure and ground state.", "Learned potentials relaxed some other structures of this formula and put them higher, and DFT didn't calculate them, so one may still be lower."]}, "run_times": {"this_property": ["r²SCAN+SOC single point with band energies (26 atoms, 36 k-points, with a search for the band edges): 5.5 min on 16 vCPUs (AMD EPYC)."]}}